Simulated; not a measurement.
{"formula": "SiSe2", "space_group": "Ibam", "property": "lattice thermal conductivity", "of": {"temperature_K": 600}, "method": {"name": "the phonons' Boltzmann equation with three-phonon, four-phonon and isotope scattering, and wave-like tunnelling between branches, on forces from r²SCAN+rVV10", "program": "The DFT code, phono3py 4.13 and FourPhonon 1.3, with our own scripts for the force constants", "known_error": "In our test of r²SCAN+rVV10 near 300 K on 14 crystals of layers or chains, and none of molecules, it was typically a factor of 1.4 from the measured value, and mostly too high."}, "notes": ["The conductivity is a mean over directions, for the perfect lattice as it is at 0 K, whether or not that survives to this temperature.", "The force constants were fitted to the forces in 156 randomly displaced supercells, with Born charges found by perturbation theory with r²SCAN.", "The strongest bonds set the cubic forces' share, which says little of a loosely held atom.", "The carriers' medians are weighted by the heat that each mode carries, and that of the free path needn't be the product of the other two. These medians follow whichever modes still carry the heat, so more scattering can raise them.", "Branches are counted from the lowest at each wavevector.", "The phonons' mesh has 2,002 wavevectors, and a listed mode's share of the heat is that of all its equivalent wavevectors together. The modes nearest Γ also stand for the longer waves that the mesh misses, so their shares, and those of the lowest frequencies, depend on the mesh. The four-phonon rates are sampled at random, so the lifetime and share of a mode that is scattered mostly that way can be far off.", "Tunnelling between branches is in the conductivity, and is left out of the shares of the heat and of the medians. Tunnelling isn't calculated again for any figure in grains, with one isotope or without four-phonon scattering.", "The grains' walls are taken to scatter every phonon.", "Wavevectors q are in the reciprocal axes of the conventional cell.", "The remaining notes are on the crystal's structure and ground state.", "A real form can lie above another if it is made at high pressure or temperature. DFT can also misrank two forms, as r²SCAN puts rutile above anatase, and hcp Co above bcc.", "The gap in r²SCAN+rVV10 is typically 20 to 30% too narrow, by our tests."], "caution": "Some of these results are doubtful; see the notes after them.", "structure": {"cell": {"a": 5.998, "b": 9.571, "c": 5.849}, "sites": [["Si", "4a", 0, 0, 0.25], ["Se", "8j", 0.2146, 0.1244, 0]], "relaxed_in": "r²SCAN+rVV10", "starting_structure": "a measured one from the Crystallography Open Database"}, "values": {"conductivity_W_per_m_K": 2.4, "conductivity_by_axis_W_per_m_K": {"a": null, "b": null, "c": 6.5}, "isotopically_pure_conductivity_W_per_m_K": 2.4, "conductivity_in_100_nm_grains_W_per_m_K": 2.1, "lattice_thermal_diffusivity_mm2_per_s": 1.7, "isochoric_heat_capacity_MJ_per_m3_K": 1.43, "heat_carriers": {"median_free_path_nm": 8.2, "median_speed_km_per_s": 3.5, "median_lifetime_ps": 2.5, "percent_of_heat_capacity_that_carries_half_the_heat": 5.4}, "frequency_below_which_heat_is_carried_cm-1": {"50%": 104, "90%": 218}, "percent_of_heat_by_frequency_cm-1": {"0 to 50": 31, "50 to 100": 18, "100 to 150": 22, "150 to 200": 19, "200 to 250": 1, "250 to 300": 0, "300 to 350": 0, "350 to 400": 2, "400 to 450": 5, "over 450": 3}, "percent_of_heat_by_branch": {"1": 7, "2": 9, "3": 16, "4": 8, "5": 1, "6": 6, "7 to 18": 54}, "modes_that_carry_the_most_heat": [{"branch": 3, "at": "q = (1/11, 0, 1/13)", "equivalent_wavevectors": 4, "frequency_cm-1": 23, "speed_km_per_s": 5.2, "lifetime_ps": 25, "percent_of_heat": 2.4}, {"branch": 3, "at": "q = (0, 0, 1/13)", "equivalent_wavevectors": 2, "frequency_cm-1": 23, "speed_km_per_s": 5.2, "lifetime_ps": 37, "percent_of_heat": 1.9}, {"branch": 3, "at": "q = (1/11, 1/7, 1/13)", "equivalent_wavevectors": 8, "frequency_cm-1": 24, "speed_km_per_s": 4.8, "lifetime_ps": 11, "percent_of_heat": 1.7}, {"branch": 3, "at": "q = (0, 1/7, 1/13)", "equivalent_wavevectors": 4, "frequency_cm-1": 24, "speed_km_per_s": 5.0, "lifetime_ps": 14, "percent_of_heat": 1.2}, {"branch": 3, "at": "q = (2/11, 0, 1/13)", "equivalent_wavevectors": 4, "frequency_cm-1": 24, "speed_km_per_s": 5.0, "lifetime_ps": 15, "percent_of_heat": 1.1}, {"branch": 2, "at": "q = (3/11, 1/7, 1/13)", "equivalent_wavevectors": 8, "frequency_cm-1": 25, "speed_km_per_s": 4.5, "lifetime_ps": 6.2, "percent_of_heat": 0.6}, {"branch": 3, "at": "q = (1/11, 1/7, 2/13)", "equivalent_wavevectors": 8, "frequency_cm-1": 46, "speed_km_per_s": 5.0, "lifetime_ps": 3.8, "percent_of_heat": 0.5}, {"branch": 2, "at": "q = (3/11, 0, 1/13)", "equivalent_wavevectors": 4, "frequency_cm-1": 24, "speed_km_per_s": 4.7, "lifetime_ps": 7.6, "percent_of_heat": 0.4}], "heat_capacity_weighted_anharmonic_linewidth_percent_of_frequency": 4.5, "that_linewidth_without_four_phonon_scattering_percent": 2.4, "cubic_forces_at_classical_thermal_displacements_percent_of_harmonic": 22, "four_phonon_percent_of_heat_carrying_phonons_scattering": 30, "tunnelling_percent_of_conductivity": 6}, "ground_state": {"method": "r²SCAN+rVV10", "program": "dft", "energy_above_hull_meV_per_atom": 15, "magnetic_order": "none"}, "notes_on_the_results": {"notes": ["The lowest value by direction isn't settled, since much of it is tunnelling between modes, which this method overestimates across weakly bound layers or chains. So only the highest counts as a value.", "The conductivity would be 69% higher without four-phonon scattering, and 5% lower in the relaxation-time approximation. The rise without four-phonon scattering is more than those collisions' share suggests, partly since it rests on modes with little other scattering, which are sampled coarsely.", "Our own correction for the longest sound waves, which phono3py's mesh samples poorly, gives 3% of the conductivity.", "At 600 K its phonons are strongly damped. Heat then also shifts their frequencies, which is left out, and can change the value by a third or more.", "A separate calculation of its harmonic spectrum, by frozen waves, found no imaginary mode at its own wavevectors.", "The remaining notes are on the crystal's structure and ground state.", "The crystal lies 15 meV per atom above another structure of this formula, one built by analogy with a form of SiS₂, in space group P2_1/c, whose strongest bonds, judged by their lengths, form layers."]}, "run_times": {"this_property": ["Drawing of randomly displaced supercells: 1 s on 4 vCPUs (AMD EPYC).", "r²SCAN+rVV10 single point, 90 runs: from 13 s (18 atoms, 32 k-points) to 58 s (24 atoms, 12 k-points) on 16 vCPUs, summing to 34 min.", "r²SCAN+rVV10 single point, 70 runs: from 32 s (18 atoms, 18 k-points) to 71 s (30 atoms, 6 k-points) on 4 vCPUs (AMD EPYC), summing to 52 min.", "r²SCAN DFPT permittivity and Born charges with their ground state (6 atoms, 5×5×5 k-mesh, 6×6×6 k-mesh for the field's response in a reduced basis): 2.1 min on 16 vCPUs (Intel Xeon).", "phono3py and FourPhonon, phonon Boltzmann transport with three-phonon scattering and randomly sampled four-phonon processes, after a fit of force constants to given forces (6 atoms, 2,002 three-phonon q-points): 3.3 min on 16 vCPUs (AMD EPYC).", "Together these used 14 vCPU-hours."]}}